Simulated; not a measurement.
{"formula": "Cs3Sr2PaTe6", "space_group": "C2/m", "property": "Bader charges", "method": {"name": "r²SCAN+rVV10, with Bader's analysis of the density", "program": "our DFT code", "known_error": "In our tests on over 100 crystals, our DFT code's and VASP's mean charges of an element differed by 0.01 e in the median, and by about 0.3 e at most, in perchlorates, where our DFT code's match a calculation with all the electrons."}, "notes": ["A Bader charge is not an oxidation state: in a salt it's usually smaller, and in an alloy it also counts how the atoms share the space.", "Our own script averages the atoms' charges, and gives any maximum of the density on a bond between two like atoms of a non-metal or metalloid to those atoms.", "The values leave out spin–orbit coupling.", "The remaining notes are on the crystal's structure and ground state.", "Few compounds of Pa have been made, so a missing competing phase is likelier than usual.", "The gap in r²SCAN+rVV10 is typically 20 to 30% too narrow, by our tests.", "With spin–orbit coupling a gap in r²SCAN+rVV10 is usually too narrow, so it needn't be nearer the real one than the gap without."], "structure": {"cell": {"a": 8.172, "b": 14.11, "c": 9.209, "beta": 107.04}, "sites": [["Cs", "2a", 0, 0, 0], ["Cs", "4g", 0, 0.3228, 0], ["Sr", "4h", 0, 0.1652, 0.5], ["Pa", "2d", 0, 0.5, 0.5], ["Te", "4i", 0.2635, 0, 0.7008], ["Te", "8j", 0.2176, 0.3471, 0.6954]], "relaxed_in": "r²SCAN+rVV10", "starting_structure": "a calculated one from the Alexandria database"}, "values": {"mean_charges_e": {"Cs": 0.76, "Sr": 1.48, "Pa": 1.97, "Te": -1.2}, "mean_basin_volumes_Å3": {"Cs": 41.2, "Sr": 21.0, "Pa": 22.4, "Te": 53.1}}, "ground_state": {"method": "r²SCAN+rVV10", "program": "our DFT code", "energy_above_hull_meV_per_atom": 0, "magnetic_order": "none"}, "run_times": {"this_property": ["Our DFT code, r²SCAN+rVV10 single point with Bader charges (12 atoms, 84 k-points): 28 s on 16 vCPUs (Intel Xeon)."]}}